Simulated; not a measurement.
{"formula": "AgAu4In", "space_group": "C2/m", "property": "relaxed structure and formation energy", "method": {"name": "r²SCAN", "program": "dft", "known_error": "On alloys and other crystals with few anions or none in our tests, it missed measured formation enthalpies by 0.05 eV per atom and volumes by 1.5% on average. Its competing phases and elements may have used one too. Put on one zero, their energies agreed within 0.13 meV per atom in nine of ten, but about one magnetic run in fifty ended in another state."}, "notes": ["A learned potential took the relaxation's first steps, and DFT finished it. No distortion of lower symmetry was looked for, except any that an order of spins or orbitals brings, so the crystal may be unstable against one.", "The values with spin–orbit coupling rest on a further run, with no atom moved. All the others leave it out.", "The hull is built from a list of measured and predicted phases of these elements, in the same method. Most of those were relaxed by a learned potential and then loosely by DFT, which in a few left the potential's cell as it was.", "In our tests the cohesive energies of 22 transition metals missed by 0.4 eV per atom on average, and a compound carries its elements' errors in proportion.", "The states at the Fermi level are averaged over about 0.1 eV.", "A label such as Au1 counts that element's sites, in the structure's order.", "The formation energy is relative to fcc Ag, fcc Au and tetragonal In.", "Our list of phases has no other structure of this formula, so none was compared."], "values": {"formation_energy_eV_per_atom": -0.117, "energy_above_hull_meV_per_atom": 16, "cohesive_energy_eV_per_atom": 3.28, "band_gap_eV": 0.0, "states_at_fermi_level_per_eV_per_atom": 0.29, "unenhanced_sommerfeld_coefficient_mJ_per_K2_per_mol_of_atoms": 0.68, "density_g_per_cm3": 15.48, "volume_Å3_per_atom": 18.06, "magnetic_order": "none", "formation_energy_with_spin_orbit_eV_per_atom": -0.114, "band_gap_with_spin_orbit_eV": 0.0, "states_at_fermi_level_with_spin_orbit_per_eV_per_atom": 0.3, "dimensions_of_bonding": 3, "is_polar": false, "nearest_neighbours_Å": {"Ag–Au": 2.92, "Au–In": 2.92}, "neighbours": {"Ag": "10 Au (4 at 2.92, 4 at 2.93 and 2 at 2.98 Å) and 2 In at 2.98 Å [cuboctahedron]", "Au1": "2 In at 2.92 Å, 3 Ag (2 at 2.93 and 1 at 2.98 Å) and 7 Au (4 at 2.94, 1 at 2.96 and 2 at 2.98 Å) [cuboctahedron]", "Au2": "2 Ag at 2.92 Å, 3 In (2 at 2.93 and 1 at 2.98 Å) and 7 Au (2 at 2.94, 3 at 2.95 and 2 at 2.98 Å) [cuboctahedron]", "In": "10 Au (4 at 2.92, 4 at 2.93 and 2 at 2.98 Å) and 2 Ag at 2.98 Å [cuboctahedron]"}, "lowest_mixture_of_other_formulas": [{"formula": "AgAu3", "space_group": "Pm-3m", "share_of_atoms": 0.667, "formation_energy_eV_per_atom": -0.06, "structure_is_from": "the Materials Project"}, {"formula": "AuIn", "space_group": "Cmcm", "share_of_atoms": 0.333, "formation_energy_eV_per_atom": -0.28, "structure_is_from": "our own calculations"}], "energy_above_that_mixture_meV_per_atom": 16}, "structure": {"cell": {"a": 5.061, "b": 8.915, "c": 5.046, "beta": 107.85}, "sites": [["Ag", "2a", 0, 0, 0], ["Au", "4g", 0, 0.3341, 0], ["Au", "4h", 0, 0.1653, 0.5], ["In", "2d", 0, 0.5, 0.5]], "relaxed_in": "r²SCAN", "before_relaxation": {"source": "a calculated one from the Alexandria database", "space_group": "C2/m", "cell": {"a": 5.031, "b": 9.277, "c": 5.022, "beta": 107.37}, "sites": [["Ag", "2a", 0, 0, 0], ["Au", "4g", 0, 0.3335, 0], ["Au", "4h", 0, 0.1651, 0.5], ["In", "2d", 0, 0.5, 0.5]]}}, "notes_on_the_results": {"notes": ["The relaxed crystal is itself among the listed phases, one from Alexandria.", "No lower state came from starting with parallel spins."]}, "run_times": {"relaxation_and_ground_state": ["The learned potential PET-MAD, first guess at the structure, which DFT may not use (6 atoms): 12 s on 4 vCPUs (Intel Xeon).", "r²SCAN single point, 5 runs (6 atoms): from 11 s (96 k-points, spin-polarised) to 29 s (864 k-points) on 4 vCPUs (AMD EPYC), summing to 87 s.", "r²SCAN relaxation, 2 runs (6 atoms): 12 s (360 k-points, 5 steps) and 26 s (864 k-points, 8 steps) on 16 vCPUs (AMD EPYC).", "r²SCAN single point with band energies (6 atoms, 432 k-points, bands at 631 k-points): 16 s on 16 vCPUs (AMD EPYC).", "r²SCAN single point with density of states (6 atoms, 192 k-points, 1,536-point k-mesh for the density of states): 10 s on 16 vCPUs (AMD EPYC).", "r²SCAN+SOC single point with density of states (6 atoms, 192 k-points, 1,536-point k-mesh for the density of states): 29 s on 16 vCPUs (AMD EPYC).", "Together these used 31 vCPU-minutes."]}}